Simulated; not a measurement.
{"formula": "Sr2ZnRhO6", "space_group": "I4/m", "property": "magnetic ordering temperature, exchange couplings and magnons", "method": {"name": "r²SCAN linear response, with a classical Monte Carlo", "program": "The DFT code and UppASD 6.0.2", "known_error": "On insulators it came within a fifth of the measured ordering temperature for 10 of 16 in our first test, but within a quarter for only 3 of 11 in a second, where it gave 0.5 to 5 times the measured one."}, "notes": ["The spins are turned slightly, with all the electrons free to relax, and the energy is mapped on E = −Σ J e·e over pairs of unit vectors, so a positive J favours parallel spins.", "The magnons are from linear spin-wave theory without anisotropy.", "The response is on a k-mesh of 108 points, with 212 empty bands and a smearing of 0.05 eV.", "Moments on 4d and 5d elements, here Rh, often shrink when they're turned far, which this model leaves out. Of the insulators on which we first tested this response against measurement, only one had such spins.", "The Curie–Weiss temperature is much rougher than an ordering temperature, and can have the wrong sign where couplings compete.", "A coupling's neighbours are the number of such pairs that an atom of its first site has, on average.", "With the same couplings, quantum spins S would have mean-field and Curie–Weiss temperatures (S + 1)/S times as large as these classical ones.", "An element's sites are numbered as they come in the structure.", "The remaining notes are on the crystal's structure and ground state.", "r²SCAN can choose the wrong magnetic order, or give one to a crystal that really has none."], "caution": "Some of these results are doubtful; see the notes after them.", "structure": {"cell": {"a": 5.521, "c": 8.014}, "sites": [["Sr", "4d", 0, 0.5, 0.25], ["Zn", "2a", 0, 0, 0], ["Rh", "2b", 0, 0, 0.5], ["O", "4e", 0, 0, 0.2591], ["O", "8h", 0.2153, 0.2998, 0]], "relaxed_in": "r²SCAN", "starting_structure": "a calculated one from the Open Quantum Materials Database"}, "values": {"neel_temperature_K": 45, "mean_field_temperature_K": 75, "curie_weiss_temperature_K": -157, "model_keeps_the_order": true, "magnon_bandwidth_meV": 22, "fastest_magnon_speed_km_per_s": 13, "slowest_magnon_speed_km_per_s": 5.3, "mean_spins_with_what_they_induce_μB": {"Rh": 2.88}, "chief_couplings": [{"pair": "Rh–Rh", "distance_Å": 5.52, "neighbours": 4, "spins": "parallel", "J_meV": -3.29}, {"pair": "Rh–Rh", "distance_Å": 5.59, "neighbours": 8, "spins": "opposed", "J_meV": -3.73}, {"pair": "Rh–Rh", "distance_Å": 7.81, "neighbours": 4, "spins": "parallel", "J_meV": 0.56}, {"pair": "Rh–Rh", "distance_Å": 8.01, "neighbours": 2, "spins": "parallel", "J_meV": 0.32}]}, "ground_state": {"method": "r²SCAN", "program": "dft", "energy_above_hull_meV_per_atom": 0, "magnetic_order": "antiferromagnetic"}, "notes_on_the_results": {"notes": ["In this calculation it is an insulator, with a gap of 0.51 eV. That is judged on a k-mesh, between whose points so narrow a gap may close. The moments on O1 (0.15 μB) and O2 (0.19 μB) count as induced, and not as spins.", "All of one atom's couplings add up to: Rh +19.4 meV. In such a sum each counts as positive where it favours this order. The model fades them out between 7 and 14 Å, and each sum is of the faded ones, though the chief couplings are given whole. In the model, parallel spins lie 30 meV per spin above this order, with the structure held.", "In the model this order is stable against every small turn, so no spiral, canting or other order lies lower.", "Couplings that oppose this order cancel 41% of those that favour it. The Monte Carlo's figure is sensitive to errors in that share.", "In our tests this response put near neighbours' couplings up to about 4 meV too far in favour of the order that it started from. With couplings as weak as these, that can decide whether the order is stable, and raise its temperature and its magnons' energies and speeds.", "The remaining notes are on the crystal's structure and ground state.", "Without a U, the gap in r²SCAN of a compound with moments on an open d shell can be several times too narrow.", "The ground state leaves out spin–orbit coupling, which is strong on Rh, and can change or remove the moments, and with them the order and any gap."]}, "run_times": {"this_property": ["r²SCAN single point (20 atoms, 64 k-points, spin-polarised, light settings): 22 s on 4 vCPUs (Intel Xeon).", "r²SCAN single point with exchange couplings (20 atoms, 108 k-points, spin-polarised): 4.3 min on 16 vCPUs (Intel Xeon).", "UppASD, classical Heisenberg Monte Carlo temperature scan with the model's ground state and spin waves (2 spins and 86 couplings per cell, supercells of some thousands of spins): 20 s on 16 vCPUs (AMD EPYC).", "Together these used 76 vCPU-minutes."]}}